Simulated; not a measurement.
{"series": "Core levels after a step on several surfaces: first SiCl₄ binds at X–H and loses Cl as HCl; and in this step H₂O replaces the grafted group's Cl with OH, releasing HCl", "what_changes": "the surface", "about": "These values are gathered from the members' own records, and the series may have further members that aren't given here. A pair of members is compared in the methods that have both. The methods disagree on it if two put it in opposite orders, each by more than any stated margin, and it's otherwise too close to tell if one is within that margin. Signs are counted likewise. A percentage is null where the mean size is within the margin. Agreement between methods doesn't show that they're right.", "quantities": [{"quantity": "Si 2p3/2 binding energy from the clean face's vacuum level, in eV", "methods_and_checks": ["Plane-wave PAW DFT in VASP 6.6.1, as the difference of total energies with and without a core hole, corrected on a surface for the hole's periodic images. Each functional takes the same structure, which r²SCAN+rVV10 in our DFT code relaxed, mostly from a learned potential's proposal. Each element's binding energies are tied to one measured line, so the functionals' agreement on their size shows little, and it's their changes between members that test them. The runs have a frozen core, and on our test molecules r²SCAN's 2p shifts of Al, Si, P and S were on average 6 to 7% larger than all-electron PySCF's, by up to 0.6 eV, and some metals' were off by as large a share or more. A small shift whose initial- and final-state parts nearly cancel can be off by a larger one. A member with unlike atoms of an element gives the sort that its note names. Unless the quantity names an element, that atom can be of another element from one member to the next, as the one that binds comes first. Outside metals each face has its own zero, its vacuum level, so a change of binding energy between faces includes that of their potentials, and spectra wouldn't show it as it stands. Members can differ in their site and coverage, and their own records have the known errors."], "members": [{"member": "amorphous InGaZnO₄ with 6.9 OH per nm²", "note": "2p3/2 of Si in Cl2HOSi, bonded to O and 2 Cl, and to O of the surface; its sort is unchecked against measurements", "r²SCAN": 107.58, "HSE06": 107.69, "PBEsol": 107.29}, {"member": "amorphous SiO₂ with 4.1 OH per nm²", "note": "2p3/2 of Si in Cl2HOSi, bonded to O and 2 Cl, and to O of the surface; its sort is unchecked against measurements", "r²SCAN": 109.09, "HSE06": 109.16, "PBEsol": 108.84}, {"member": "α-cristobalite SiO₂(101) with 4.9 single silanols per nm²", "note": "2p3/2 of Si in Cl2HOSi, bonded to O and 2 Cl, and to O of the surface; its sort is unchecked against measurements", "r²SCAN": 109.1, "HSE06": 109.16, "PBEsol": 108.85}], "agreement": {"margin": 0.1, "all methods": {"on_each_member's_sign": {"agree": 3, "disagree": 0}, "on_each_pair's_order": {"agree": 2, "disagree": 0, "too_close_to_tell": 1}}, "HSE06 against r²SCAN": {"on_each_member's_sign": {"agree": 3, "disagree": 0}, "on_each_pair's_order": {"agree": 2, "disagree": 0, "too_close_to_tell": 1}, "mean_difference": 0.08, "mean_absolute_difference_as_percent_of_the_mean_size": 0.1, "mean_absolute_difference_in_changes_between_members_as_percent_of_their_mean_size": 3.3}, "PBEsol against r²SCAN": {"on_each_member's_sign": {"agree": 3, "disagree": 0}, "on_each_pair's_order": {"agree": 2, "disagree": 0, "too_close_to_tell": 1}, "mean_difference": -0.263, "mean_absolute_difference_as_percent_of_the_mean_size": 0.2, "mean_absolute_difference_in_changes_between_members_as_percent_of_their_mean_size": 2.6}}}, {"quantity": "Cl 2p3/2 binding energy from the clean face's vacuum level, in eV", "methods_and_checks": ["Plane-wave PAW DFT in VASP 6.6.1, as the difference of total energies with and without a core hole, corrected on a surface for the hole's periodic images. Each functional takes the same structure, which r²SCAN+rVV10 in our DFT code relaxed, mostly from a learned potential's proposal. Each element's binding energies are tied to one measured line, so the functionals' agreement on their size shows little, and it's their changes between members that test them. The runs have a frozen core, and on our test molecules r²SCAN's 2p shifts of Al, Si, P and S were on average 6 to 7% larger than all-electron PySCF's, by up to 0.6 eV, and some metals' were off by as large a share or more. A small shift whose initial- and final-state parts nearly cancel can be off by a larger one. A member with unlike atoms of an element gives the sort that its note names. Unless the quantity names an element, that atom can be of another element from one member to the next, as the one that binds comes first. Outside metals each face has its own zero, its vacuum level, so a change of binding energy between faces includes that of their potentials, and spectra wouldn't show it as it stands. Members can differ in their site and coverage, and their own records have the known errors."], "members": [{"member": "amorphous InGaZnO₄ with 6.9 OH per nm²", "note": "2p3/2 of Cl in Cl2HOSi, bonded to Si; its sort is unchecked against measurements", "r²SCAN": 205.03, "HSE06": 205.08, "PBEsol": 204.94}, {"member": "amorphous SiO₂ with 4.1 OH per nm²", "note": "2p3/2 of Cl in Cl2HOSi, bonded to Si; its sort is unchecked against measurements", "r²SCAN": 205.92, "HSE06": 205.94, "PBEsol": 205.88}, {"member": "α-cristobalite SiO₂(101) with 4.9 single silanols per nm²", "note": "2p3/2 of Cl in Cl2HOSi, bonded to Si; its sort is unchecked against measurements", "r²SCAN": 205.9, "HSE06": 205.91, "PBEsol": 205.85}], "agreement": {"margin": 0.1, "all methods": {"on_each_member's_sign": {"agree": 3, "disagree": 0}, "on_each_pair's_order": {"agree": 2, "disagree": 0, "too_close_to_tell": 1}}, "HSE06 against r²SCAN": {"on_each_member's_sign": {"agree": 3, "disagree": 0}, "on_each_pair's_order": {"agree": 2, "disagree": 0, "too_close_to_tell": 1}, "mean_difference": 0.0267, "mean_absolute_difference_as_percent_of_the_mean_size": 0.0, "mean_absolute_difference_in_changes_between_members_as_percent_of_their_mean_size": 4.5}, "PBEsol against r²SCAN": {"on_each_member's_sign": {"agree": 3, "disagree": 0}, "on_each_pair's_order": {"agree": 2, "disagree": 0, "too_close_to_tell": 1}, "mean_difference": -0.06, "mean_absolute_difference_as_percent_of_the_mean_size": 0.0, "mean_absolute_difference_in_changes_between_members_as_percent_of_their_mean_size": 5.6}}}, {"quantity": "O 1s binding energy from the clean face's vacuum level, in eV", "methods_and_checks": ["Plane-wave PAW DFT in VASP 6.6.1, as the difference of total energies with and without a core hole, corrected on a surface for the hole's periodic images. Each functional takes the same structure, which r²SCAN+rVV10 in our DFT code relaxed, mostly from a learned potential's proposal. Each element's binding energies are tied to one measured line, so the functionals' agreement on their size shows little, and it's their changes between members that test them. The runs have a frozen core, and on our test molecules r²SCAN's 2p shifts of Al, Si, P and S were on average 6 to 7% larger than all-electron PySCF's, by up to 0.6 eV, and some metals' were off by as large a share or more. A small shift whose initial- and final-state parts nearly cancel can be off by a larger one. A member with unlike atoms of an element gives the sort that its note names. Unless the quantity names an element, that atom can be of another element from one member to the next, as the one that binds comes first. Outside metals each face has its own zero, its vacuum level, so a change of binding energy between faces includes that of their potentials, and spectra wouldn't show it as it stands. Members can differ in their site and coverage, and their own records have the known errors."], "members": [{"member": "amorphous InGaZnO₄ with 6.9 OH per nm²", "note": "1s of O in Cl2HOSi, bonded to H and Si; its sort is unchecked against measurements", "r²SCAN": 536.84, "HSE06": 536.87, "PBEsol": 536.77}, {"member": "amorphous SiO₂ with 4.1 OH per nm²", "note": "1s of O in Cl2HOSi, bonded to H and Si; its sort is unchecked against measurements", "r²SCAN": 538.31, "HSE06": 538.3, "PBEsol": 538.25}, {"member": "α-cristobalite SiO₂(101) with 4.9 single silanols per nm²", "note": "1s of O in Cl2HOSi, bonded to H and Si; its sort is unchecked against measurements", "r²SCAN": 538.53, "HSE06": 538.53, "PBEsol": 538.5}], "agreement": {"margin": 0.1, "all methods": {"on_each_member's_sign": {"agree": 3, "disagree": 0}, "on_each_pair's_order": {"agree": 3, "disagree": 0}}, "HSE06 against r²SCAN": {"on_each_member's_sign": {"agree": 3, "disagree": 0}, "on_each_pair's_order": {"agree": 3, "disagree": 0}, "mean_difference": 0.00667, "mean_absolute_difference_as_percent_of_the_mean_size": 0.0, "mean_absolute_difference_in_changes_between_members_as_percent_of_their_mean_size": 2.4}, "PBEsol against r²SCAN": {"on_each_member's_sign": {"agree": 3, "disagree": 0}, "on_each_pair's_order": {"agree": 3, "disagree": 0}, "mean_difference": -0.0533, "mean_absolute_difference_as_percent_of_the_mean_size": 0.0, "mean_absolute_difference_in_changes_between_members_as_percent_of_their_mean_size": 2.4}}}, {"quantity": "shift from the substrate's own line, of a surface atom that the species has changed, in eV", "methods_and_checks": ["Plane-wave PAW DFT in VASP 6.6.1, as the difference of total energies with and without a core hole, corrected on a surface for the hole's periodic images. Each functional takes the same structure, which r²SCAN+rVV10 in our DFT code relaxed, mostly from a learned potential's proposal. Each element's binding energies are tied to one measured line, so the functionals' agreement on their size shows little, and it's their changes between members that test them. The runs have a frozen core, and on our test molecules r²SCAN's 2p shifts of Al, Si, P and S were on average 6 to 7% larger than all-electron PySCF's, by up to 0.6 eV, and some metals' were off by as large a share or more. A small shift whose initial- and final-state parts nearly cancel can be off by a larger one. A member with unlike atoms of an element gives the sort that its note names. Unless the quantity names an element, that atom can be of another element from one member to the next, as the one that binds comes first. Outside metals each face has its own zero, its vacuum level, so a change of binding energy between faces includes that of their potentials, and spectra wouldn't show it as it stands. Members can differ in their site and coverage, and their own records have the known errors."], "members": [{"member": "amorphous InGaZnO₄ with 6.9 OH per nm²", "note": "1s of surface O bonded to Ga, and to Si of the species; its sort is unchecked against measurements", "r²SCAN": 1.74, "HSE06": 1.78, "PBEsol": 1.63}, {"member": "amorphous SiO₂ with 4.1 OH per nm²", "note": "1s of surface O bonded to Si, and to Si of the species; its sort is unchecked against measurements", "r²SCAN": 0.09, "HSE06": 0.12, "PBEsol": 0.11}, {"member": "α-cristobalite SiO₂(101) with 4.9 single silanols per nm²", "note": "1s of surface O bonded to Si, and to Si of the species; its sort is unchecked against measurements", "r²SCAN": 0.2, "HSE06": 0.19, "PBEsol": 0.2}], "agreement": {"margin": 0.1, "all methods": {"on_each_member's_sign": {"agree": 2, "disagree": 0, "too_close_to_tell": 1}, "on_each_pair's_order": {"agree": 2, "disagree": 0, "too_close_to_tell": 1}}, "HSE06 against r²SCAN": {"on_each_member's_sign": {"agree": 2, "disagree": 0, "too_close_to_tell": 1}, "on_each_pair's_order": {"agree": 2, "disagree": 0, "too_close_to_tell": 1}, "mean_difference": 0.02, "mean_absolute_difference_as_percent_of_the_mean_size": 3.9, "mean_absolute_difference_in_changes_between_members_as_percent_of_their_mean_size": 3.0}, "PBEsol against r²SCAN": {"on_each_member's_sign": {"agree": 2, "disagree": 0, "too_close_to_tell": 1}, "on_each_pair's_order": {"agree": 2, "disagree": 0, "too_close_to_tell": 1}, "mean_difference": -0.03, "mean_absolute_difference_as_percent_of_the_mean_size": 6.4, "mean_absolute_difference_in_changes_between_members_as_percent_of_their_mean_size": 7.9}}}]}